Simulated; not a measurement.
{"formula": "Ti5PdPt4", "space_group": "P4/mmm", "property": "a calculation that gave no result", "of": {"calculation": "magnetocrystalline anisotropy", "settings": {"functional": "r2SCAN", "self-consistent": false}}, "method": {"name": "magnetocrystalline anisotropy, for the crystal as relaxed in r²SCAN", "program": "dft"}, "notes": ["The remaining notes are on the crystal's structure and ground state.", "r²SCAN can give a metal moments that are too large, or that the real one lacks, and can choose the wrong order."], "caution": "The crystal's structure or ground state is in some doubt; see the notes after the results.", "structure": {"cell": {"a": 2.819, "c": 19.363}, "sites": [["Ti", "1a", 0, 0, 0], ["Ti", "2g", 0, 0, 0.2001], ["Ti", "2g", 0, 0, 0.3994], ["Pd", "1d", 0.5, 0.5, 0.5], ["Pt", "2h", 0.5, 0.5, 0.0998], ["Pt", "2h", 0.5, 0.5, 0.3004]], "relaxed_in": "r²SCAN", "starting_structure": "a calculated one from the Alexandria database"}, "ground_state": {"method": "r²SCAN", "program": "dft", "energy_above_hull_meV_per_atom": 22, "magnetic_order": "antiferromagnetic", "kind_of_order_is_decided_in_this_method": false}, "notes_on_the_results": {"notes": ["The anisotropy is not settled, since the spins' response to spin–orbit coupling could not be solved.", "The remaining notes are on the crystal's structure and ground state.", "The magnetic order is undecided, since the lowest states are too close to rank with confidence."]}, "run_times": {"this_calculation": ["r²SCAN single point with force-theorem magnetic anisotropy, stopped by an error (20 atoms, 169 k-points, spin-polarised): 78 s on 16 vCPUs (Intel Xeon)."]}}